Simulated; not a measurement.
{"formula": "Fe2Ni9Pd", "space_group": "P4/mmm", "property": "orbital make-up of the electronic states", "method": {"name": "r²SCAN, with Löwdin's projections of the states", "program": "our DFT code", "known_error": "In our tests on 61 crystals, our DFT code and VASP agreed within 0.05 eV on a centre and 1 point on a share nine times in ten, but another choice of orbitals often changes a share by 10 to 60% of itself, and typically moves a centre by 0.1 eV, or by 0.3 for an early metal's d and 0.7 for a metal's p."}, "notes": ["Our DFT code projects the states on free atoms' orbitals, made orthogonal by Löwdin's method, and our own script averages over energy, so counts and shares are approximate.", "A shell's centre is the mean energy of the middle 80% of its filled states, over all its element's atoms, and its marks are the means around their 10% and 90% points. Its count includes its share of the bonds, so a formally empty shell has one too.", "Energies are from the Fermi level, and states are counted down to −12 eV. A shell may have gaps between its marks, so its centre is a mean and needn't be a level. Weight in a distant band can pull a mark far out, and the centre too.", "Densities of states are of both spins, and are converged to about 5%, except beside narrow peaks and in dips. Those at the Fermi level are averaged over about 0.1 eV, so beside a steep edge they take in its tail.", "The rest of the states lies in shells that aren't named, such as most elements' outer s, or in no orbital, as between the atoms. Most metals' empty p shells aren't projected on, so their neighbours' counts and shares take in part of that weight.", "The remaining notes are on the crystal's structure and ground state.", "r²SCAN puts the magnetic metals Cr, Fe and Co too low in energy beside many of their compounds, so one that has been made can seem unstable, most of all where that element is among its competing phases.", "r²SCAN can give a metal moments that are too large, or that the real one lacks, and can choose the wrong order."], "structure": {"cell": {"a": 3.551, "c": 10.592}, "sites": [["Fe", "2g", 0, 0, 0.335], ["Ni", "1c", 0.5, 0.5, 0], ["Ni", "2e", 0, 0.5, 0.5], ["Ni", "2h", 0.5, 0.5, 0.3369], ["Ni", "4i", 0, 0.5, 0.1752], ["Pd", "1a", 0, 0, 0]], "relaxed_in": "r²SCAN", "starting_structure": "a calculated one from the Alexandria database"}, "values": {"filled_shells": {"Fe 3d": {"electrons_per_atom": 6.6, "centre_eV": -3.66, "lower_mark_eV": -5.4, "upper_mark_eV": -1.4}, "Ni 3d": {"electrons_per_atom": 8.8, "centre_eV": -2.33, "lower_mark_eV": -4.4, "upper_mark_eV": -0.9}, "Pd 4d": {"electrons_per_atom": 9.4, "centre_eV": -3.59, "lower_mark_eV": -5.4, "upper_mark_eV": -1.0}}, "states_at_the_fermi_level_per_eV_per_atom": 0.69, "mean_states_per_eV_per_atom_in_ranges_from_the_fermi_level": {"−1.5 to 0 eV": 1.5, "−0.3 to 0 eV": 0.76, "0 to 0.3 eV": 0.84, "0 to 1.5 eV": 0.84}, "shares_at_the_fermi_level_percent": {"Ni 3d": 73, "Fe 3d": 7, "Pd 4d": 6, "the rest": 14}, "states_at_the_fermi_level_per_eV_per_atom_of_its_element": {"Fe 3d": 0.28, "Ni 3d": 0.68, "Pd 4d": 0.51}}, "ground_state": {"method": "r²SCAN", "program": "our DFT code", "energy_above_hull_meV_per_atom": 24, "magnetic_order": "ferromagnetic"}, "notes_on_the_results": {"notes": ["Within 1.5 eV of the Fermi level the density of states, per eV and atom and averaged over about 0.1 eV, is highest (3.00) at the lower end of that range. Within 1.5 eV of the Fermi level it is lowest (0.51) at the upper end of that range."]}, "run_times": {"this_property": ["Our DFT code, r²SCAN single point with density of states (12 atoms, 400 k-points, 2,527-point k-mesh for the density of states, spin-polarised): 54 s on 16 vCPUs (AMD EPYC)."]}}